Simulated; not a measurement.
{"material": "amorphous SiO₂/largely crystalline HfO₂ with an oxide layer of 50% Mg and 50% W", "family": "dipole layers between amorphous silica and largely crystalline hafnia", "design": {"dopant": "Mg", "codopant": "W", "share": 50}, "added_cations_1e14_per_cm2": {"Mg": 3.63, "W": 3.63}, "method": "Learned potentials made this structure. NEP89 quenched the two films, and PET-MAD relaxed them, and then, with every mass set to 25 u, melted the middle of the stack at 5000 K, held it at 3200 K for 4.5 ps, cooled it to 1400 K in 9 ps and then to 100 K, and relaxed it. r²SCAN at 500 eV (PAW, Γ point, dipole correction) then relaxed it for up to 12 steps, towards 0.12 eV/Å. Atoms tagged 0 stayed where the potentials put them, and those tagged 2 moved as one body. The undoped stacks' and crystalline oxides' values were calculated beforehand in the DFT code, with the same PAW files. A threshold shift is the vacuum step of a blank, which is the same stack with a layer of HfO₂, less this stack's.", "check_against_measurements": "This method missed its check: for six elements, differences between mean shifts were 0.32 V off, where 0.25 was allowed and predicting no change gives 0.44. That supports a large change's direction, and not its size. The other quantities are unchecked. No measured shift was compared for W.", "limits": "There is no silicon channel, gate metal or fixed charge, and the layer was put at the interface by hand. The potentials have no explicit long-range electrostatics. PET-MAD's energies favour large dipoles more than r²SCAN's do, so it probably exaggerates differences between layers. The slab's free faces can set its gap. The melt's height is fixed by an assumed volume for each oxide, which the added thickness mostly repeats.", "note": "This is one small glass. Its step scatters from glass to glass by 0.6 to 1.2 V, depending on the layer, so only the mean of many is a prediction. A state's shares are as the DFT code divides it among the atoms, and another division would give other shares.", "zero_of_the_shifts": "The blank only adds HfO₂ to HfO₂, which should shift nothing, yet its vacuum step lies 0.26 ± 0.05 V from that of the stack with no layer, for an unknown cause. So the zero of these shifts is unsure by about that much, and those from the blank were mostly more negative than the measured ones. This layer's mean shift is negative from the blank and positive from the stack with no layer, so the calculation doesn't show which way it moves a threshold.", "threshold_shift_of_all_cells_V": {"mean": -0.218, "standard_error": 0.084, "cells": 128, "mean_from_the_stack_with_no_layer": 0.047}, "r2SCAN": {"vacuum_step_hafnia_less_silica_eV": -0.661, "slab_gap_eV": 3.446, "highest_filled_state_shares": {"O": 0.96, "Si": 0.0, "Hf": 0.04, "W": 0.0, "Mg": 0.0}, "lowest_empty_state_shares": {"O": 0.4, "Si": 0.0, "Hf": 0.03, "W": 0.56, "Mg": 0.01}, "threshold_shift_V": -0.705, "largest_force_left_eV_per_angstrom": 0.071, "dopants": {"Mg": {"effective_coordination_number": 3.9, "oxygen_bond_angstrom": 1.982, "share_of_its_oxygens_on_Si": 0.41, "share_of_its_oxygens_on_Hf": 0.18}, "W": {"effective_coordination_number": 4.33, "oxygen_bond_angstrom": 1.821, "share_of_its_oxygens_on_Si": 0.06, "share_of_its_oxygens_on_Hf": 0.44}}, "Si_O_Si_bridges": 44, "oxygens_on_one_Si": 9, "O_O_bonds": 0}, "structure_from_the_learned_potentials": {"cell_angstrom": [10.5, 10.5, 30.0], "elements": "O O O O O Si Si O Si Si Si Si O O O O O O Si O O O Si O Si Si O Si Si O O O O O O Si O O O O Si O O O O Si Si Si O O O Si Si Si O O O O O O O Si O O O Si O O Si Si O O Hf O O O Hf Hf O O O O Hf O O Hf O O Hf O Hf O O O Hf O O O O O Hf Hf O O O O O O O Hf O O O O O O O Hf Hf Hf Hf O O O O O Hf O O Hf Hf O O Hf Hf O O Hf Hf O Hf Hf O O W O O W O O O O Mg W Mg O Mg Mg O W O O O O O O O O", "tags": "000111011101001011000011101100111010001100010100101011000010011110001111122112112121112111222211122221122222211211121122211122222212112112111221111111111111111111111111", "positions_angstrom": [[0.65, 7.372, 8.944], [7.923, 1.244, 9.173], [8.606, 9.774, 6.16], [2.1, 2.218, 18.654], [3.19, 9.9, 10.868], [8.058, 6.665, 10.261], [7.054, 9.508, 6.603], [6.904, 6.757, 11.347], [8.148, 2.814, 9.566], [5.621, 6.133, 12.076], [3.577, 5.791, 7.535], [5.888, 8.641, 13.797], [9.646, 9.429, 8.468], [1.666, 3.479, 5.608], [8.991, 7.957, 10.449], [0.365, 2.667, 7.706], [0.13, 4.335, 12.669], [2.059, 5.59, 11.582], [6.63, 6.561, 7.338], [2.725, 1.775, 7.23], [2.504, 6.864, 6.936], [7.392, 6.573, 8.783], [2.806, 2.481, 11.826], [1.616, 1.391, 11.573], [6.793, 3.347, 12.335], [6.426, 0.661, 8.91], [5.613, 0.336, 10.269], [9.433, 4.171, 11.609], [10.016, 9.482, 6.9], [9.395, 3.806, 5.835], [9.502, 2.98, 10.49], [9.026, 5.43, 10.692], [5.291, 7.217, 13.227], [0.58, 0.2, 6.717], [6.437, 2.116, 13.234], [1.262, 1.297, 7.719], [8.175, 3.65, 8.148], [7.003, 2.709, 5.909], [6.953, 3.211, 10.667], [4.511, 5.902, 10.925], [0.353, 3.848, 6.56], [1.536, 0.612, 9.148], [5.041, 6.431, 7.627], [4.122, 1.529, 12.071], [3.737, 4.37, 6.789], [1.656, 4.872, 13.002], [5.783, 1.675, 6.218], [3.136, 2.977, 6.224], [8.325, 3.825, 12.786], [4.432, 2.27, 5.491], [2.511, 3.441, 13.088], [7.929, 3.869, 6.562], [3.172, 5.109, 10.508], [1.709, 0.059, 10.63], [6.676, 9.743, 8.176], [6.801, 7.912, 6.433], [5.627, 1.62, 7.853], [6.175, 0.134, 5.776], [3.26, 0.409, 14.388], [0.434, 5.36, 7.176], [0.163, 8.031, 6.483], [10.26, 8.538, 9.668], [0.596, 9.399, 10.778], [5.872, 4.647, 12.672], [8.773, 8.596, 16.187], [0.928, 6.899, 7.389], [2.892, 5.455, 8.966], [7.207, 5.324, 6.451], [4.554, 0.057, 11.435], [10.225, 0.444, 19.494], [3.191, 3.462, 10.588], [10.093, 1.478, 18.005], [4.25, 8.448, 16.986], [1.527, 0.133, 22.496], [10.271, 8.239, 24.506], [5.035, 4.757, 18.913], [6.74, 5.854, 19.159], [3.274, 1.55, 22.979], [3.19, 4.355, 20.511], [3.195, 1.817, 20.887], [6.776, 0.18, 24.451], [1.542, 7.213, 19.14], [10.272, 6.798, 22.982], [2.48, 8.463, 15.657], [7.419, 8.987, 13.742], [8.465, 3.348, 20.418], [5.023, 7.913, 22.692], [3.412, 7.077, 20.862], [1.489, 8.609, 20.559], [6.746, 9.583, 20.567], [5.024, 9.386, 24.081], [8.535, 5.385, 22.497], [3.274, 0.181, 24.452], [8.52, 7.911, 22.695], [3.309, 0.563, 19.102], [4.957, 1.858, 19.011], [8.7, 10.296, 19.188], [6.77, 8.239, 24.509], [5.023, 2.664, 22.689], [6.775, 5.429, 24.451], [5.024, 4.136, 24.08], [1.589, 3.206, 20.382], [7.03, 6.404, 17.157], [10.276, 5.43, 24.456], [3.274, 5.431, 24.454], [3.274, 8.241, 24.507], [8.535, 0.133, 22.497], [1.526, 5.383, 22.497], [10.276, 0.179, 24.454], [10.329, 5.922, 19.23], [3.294, 9.579, 20.511], [8.524, 2.662, 22.694], [9.086, 0.97, 15.42], [1.444, 4.576, 18.524], [2.954, 3.782, 16.302], [1.523, 7.911, 22.696], [10.364, 4.26, 20.56], [3.319, 5.955, 19.094], [3.272, 6.801, 22.981], [6.771, 6.8, 22.982], [1.524, 9.386, 24.082], [1.543, 1.43, 16.194], [6.753, 1.84, 20.914], [8.095, 3.311, 16.209], [5.028, 0.137, 22.496], [10.276, 2.989, 24.504], [8.524, 9.385, 24.081], [6.772, 2.99, 24.505], [1.527, 2.662, 22.692], [1.526, 4.135, 24.081], [8.531, 8.57, 20.469], [3.276, 2.989, 24.506], [3.099, 10.171, 17.201], [4.993, 3.288, 20.436], [6.773, 1.552, 22.981], [3.316, 6.647, 17.162], [10.218, 7.093, 20.908], [8.527, 4.135, 24.081], [5.039, 8.509, 20.462], [6.776, 7.09, 20.805], [6.69, 0.659, 19.196], [10.275, 1.548, 22.98], [5.025, 5.386, 22.495], [8.547, 4.885, 18.984], [8.694, 6.908, 16.6], [7.893, 2.352, 18.8], [6.742, 4.342, 20.657], [8.516, 1.744, 16.914], [1.681, 5.751, 14.278], [10.242, 9.589, 20.787], [7.025, 0.727, 17.109], [5.051, 9.797, 18.675], [8.977, 9.717, 14.587], [1.547, 3.129, 17.0], [5.012, 1.117, 13.887], [0.199, 3.774, 16.028], [1.745, 6.578, 15.975], [9.169, 4.147, 14.745], [5.154, 9.835, 12.772], [2.03, 10.263, 15.457], [1.249, 10.302, 19.183], [8.755, 6.04, 15.056], [0.54, 9.9, 14.575], [5.266, 8.792, 15.317], [5.014, 7.33, 18.815], [8.713, 7.415, 18.824], [10.27, 1.708, 20.627], [10.421, 6.399, 17.12]]}, "structure_after_r2SCAN": {"cell_angstrom": [10.5, 10.5, 30.0], "elements": "O O O O O Si Si O Si Si Si Si O O O O O O Si O O O Si O Si Si O Si Si O O O O O O Si O O O O Si O O O O Si Si Si O O O Si Si Si O O O O O O O Si O O O Si O O Si Si O O Hf O O O Hf Hf O O O O Hf O O Hf O O Hf O Hf O O O Hf O O O O O Hf Hf O O O O O O O Hf O O O O O O O Hf Hf Hf Hf O O O O O Hf O O Hf Hf O O Hf Hf O O Hf Hf O Hf Hf O O W O O W O O O O Mg W Mg O Mg Mg O W O O O O O O O O", "tags": "000111011101001011000011101100111010001100010100101011000010011110001111122112112121112111222211122221122222211211121122211122222212112112111221111111111111111111111111", "positions_angstrom": [[0.65, 7.372, 8.944], [7.923, 1.244, 9.173], [8.606, 9.774, 6.16], [1.897, 2.249, 18.332], [3.17, 9.916, 10.834], [8.067, 6.638, 10.252], [7.054, 9.508, 6.603], [6.925, 6.584, 11.351], [8.123, 2.809, 9.551], [5.589, 6.052, 12.06], [3.577, 5.791, 7.535], [5.869, 8.62, 13.634], [9.646, 9.429, 8.468], [1.666, 3.479, 5.608], [8.967, 7.954, 10.447], [0.365, 2.667, 7.706], [0.053, 4.316, 12.649], [1.954, 5.555, 11.479], [6.63, 6.561, 7.338], [2.725, 1.775, 7.23], [2.504, 6.864, 6.936], [7.392, 6.573, 8.783], [2.795, 2.483, 11.814], [1.599, 1.392, 11.576], [6.737, 3.31, 12.272], [6.426, 0.661, 8.91], [5.601, 0.346, 10.242], [9.403, 4.174, 11.537], [10.016, 9.482, 6.9], [9.395, 3.806, 5.835], [9.475, 2.95, 10.468], [9.098, 5.426, 10.578], [5.258, 7.176, 13.166], [0.58, 0.2, 6.717], [6.481, 2.028, 13.133], [1.262, 1.297, 7.719], [8.175, 3.65, 8.148], [7.003, 2.709, 5.909], [6.901, 3.218, 10.598], [4.46, 5.895, 10.922], [0.353, 3.848, 6.56], [1.536, 0.612, 9.148], [5.041, 6.431, 7.627], [4.135, 1.566, 12.014], [3.737, 4.37, 6.789], [1.584, 4.881, 12.922], [5.783, 1.675, 6.218], [3.136, 2.977, 6.224], [8.239, 3.901, 12.668], [4.432, 2.27, 5.491], [2.456, 3.47, 13.043], [7.929, 3.869, 6.562], [3.136, 5.088, 10.493], [1.687, 0.064, 10.632], [6.676, 9.743, 8.176], [6.801, 7.912, 6.433], [5.627, 1.62, 7.853], [6.175, 0.134, 5.776], [3.203, 0.467, 14.123], [0.434, 5.36, 7.176], [0.163, 8.031, 6.483], [10.248, 8.531, 9.672], [0.578, 9.399, 10.776], [5.75, 4.55, 12.647], [8.67, 8.72, 15.916], [0.928, 6.899, 7.389], [2.892, 5.455, 8.966], [7.207, 5.324, 6.451], [4.524, 0.092, 11.389], [10.021, 0.46, 19.107], [3.17, 3.448, 10.559], [9.91, 1.488, 17.638], [4.101, 8.485, 16.698], [1.318, 0.107, 22.109], [10.062, 8.212, 24.119], [4.839, 4.773, 18.546], [6.536, 5.88, 18.777], [3.065, 1.524, 22.592], [3.008, 4.355, 20.163], [2.995, 1.814, 20.524], [6.567, 0.154, 24.063], [1.343, 7.248, 18.768], [10.063, 6.772, 22.595], [2.368, 8.533, 15.354], [7.4, 8.912, 13.489], [8.271, 3.365, 20.035], [4.814, 7.887, 22.305], [3.207, 7.077, 20.494], [1.279, 8.628, 20.192], [6.549, 9.606, 20.184], [4.815, 9.36, 23.694], [8.326, 5.358, 22.109], [3.064, 0.154, 24.065], [8.311, 7.884, 22.307], [3.106, 0.586, 18.761], [4.754, 1.884, 18.638], [8.496, 10.302, 18.792], [6.561, 8.213, 24.122], [4.814, 2.638, 22.302], [6.566, 5.403, 24.064], [4.815, 4.11, 23.692], [1.399, 3.226, 20.059], [6.817, 6.522, 16.793], [10.067, 5.403, 24.069], [3.065, 5.405, 24.067], [3.065, 8.214, 24.119], [8.326, 0.107, 22.109], [1.317, 5.357, 22.11], [10.067, 0.152, 24.067], [10.137, 5.941, 18.867], [3.09, 9.574, 20.135], [8.315, 2.636, 22.307], [8.924, 0.993, 15.059], [1.305, 4.636, 18.177], [2.928, 3.768, 16.037], [1.314, 7.885, 22.308], [10.168, 4.272, 20.17], [3.125, 5.961, 18.743], [3.063, 6.775, 22.594], [6.562, 6.774, 22.595], [1.315, 9.36, 23.694], [1.39, 1.495, 15.852], [6.547, 1.849, 20.525], [8.026, 3.379, 15.877], [4.819, 0.111, 22.108], [10.066, 2.963, 24.116], [8.315, 9.358, 23.694], [6.563, 2.964, 24.118], [1.317, 2.635, 22.305], [1.317, 4.109, 23.694], [8.324, 8.597, 20.109], [3.067, 2.963, 24.118], [2.938, 10.24, 16.87], [4.809, 3.304, 20.067], [6.564, 1.526, 22.593], [3.154, 6.69, 16.843], [10.011, 7.109, 20.532], [8.318, 4.109, 23.693], [4.846, 8.525, 20.126], [6.581, 7.1, 20.436], [6.488, 0.684, 18.799], [10.066, 1.522, 22.592], [4.816, 5.36, 22.108], [8.349, 4.911, 18.604], [8.506, 7.027, 16.295], [7.707, 2.357, 18.422], [6.549, 4.358, 20.27], [8.352, 1.778, 16.543], [1.59, 5.846, 14.123], [10.032, 9.611, 20.405], [6.792, 0.829, 16.687], [4.858, 9.822, 18.325], [8.948, 9.736, 14.247], [1.463, 3.191, 16.677], [5.096, 1.021, 13.909], [0.151, 3.898, 15.715], [1.536, 6.729, 15.762], [9.138, 4.299, 14.505], [5.132, 9.818, 12.671], [1.924, 10.338, 15.136], [1.047, 10.313, 18.808], [8.605, 6.178, 14.741], [0.466, 9.958, 14.2], [5.243, 8.911, 15.129], [4.839, 7.353, 18.483], [8.512, 7.434, 18.464], [10.059, 1.712, 20.254], [10.222, 6.458, 16.799]]}, "run_times": ["melt and quench of 2 cells with the learned potential PET-MAD, 64 runs (168 atoms): 2,163 to 6,279 s each on 4 vCPUs (AMD EPYC, Intel Xeon).", "r²SCAN relaxation, 128 runs (168 atoms): 108 to 1,215 s each on 16 vCPUs (AMD EPYC, Intel Xeon).", "HSE06 single point, 4 runs (168 atoms): 489 to 774 s each on 16 vCPUs (AMD EPYC)."]}